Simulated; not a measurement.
{"formula": "Y6Ge2TeSe3", "space_group": "C2/m", "property": "Bader charges", "method": {"name": "r²SCAN+rVV10, with Bader's analysis of the density", "program": "our DFT code", "known_error": "In our tests on over 100 crystals, our DFT code's and VASP's mean charges of an element differed by 0.01 e in the median, and by about 0.3 e at most, in perchlorates, where our DFT code's match a calculation with all the electrons."}, "notes": ["Sites are numbered by element in the order of the structure's list, and are given only where an element's atoms differ by 0.05 e or more.", "A Bader charge is not an oxidation state: in a salt it's usually smaller, and in an alloy it also counts how the atoms share the space.", "Our own script averages the atoms' charges, and gives any maximum of the density on a bond between two like atoms of a non-metal or metalloid to those atoms.", "Electrons between the atoms, as in an electride, count as an atom's unless the density has a maximum there.", "The values leave out spin–orbit coupling."], "values": {"mean_charges_e": {"Y": 1.73, "Ge": -2.15, "Te": -1.46, "Se": -1.54}, "charges_of_unlike_sites_e": {"Se1": -1.59, "Se2": -1.51}, "mean_basin_volumes_Å3": {"Y": 16.2, "Ge": 34.6, "Te": 37.9, "Se": 33.0}}, "structure": {"cell": {"a": 18.032, "b": 4.143, "c": 8.331, "beta": 102.74}, "sites": [["Y", "4i", 0.1702, 0, 0.5764], ["Y", "4i", 0.1731, 0, 0.1035], ["Y", "4i", 0.493, 0, 0.7303], ["Ge", "4i", 0.333, 0, 0.6657], ["Te", "2a", 0, 0, 0], ["Se", "2c", 0, 0, 0.5], ["Se", "4i", 0.3373, 0, 0.1641]], "relaxed_in": "r²SCAN+rVV10", "starting_structure": "a calculated one from the Alexandria database"}, "ground_state": {"method": "r²SCAN+rVV10", "program": "our DFT code", "energy_above_hull_meV_per_atom": 31, "magnetic_order": "none"}, "run_times": {"this_property": ["Our DFT code, r²SCAN+rVV10 single point with Bader charges (12 atoms, 288 k-points): 11 s on 16 vCPUs (AMD EPYC)."]}}